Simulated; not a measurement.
{"formula": "TiSnS3", "space_group": "Pnma", "property": "band gap", "method": {"name": "HSE06, without phonons or spin–orbit coupling, but for the values that name the coupling", "program": "dft"}, "notes": ["HSE06's band edges were sought on its k-mesh, at points where the ground state's bands lie at or near their edges, and where its own levels pointed to a narrower gap. So a place that symmetry doesn't fix is usually taken from those bands, and is only rough.", "The change that spin–orbit coupling makes to the gap is from HSE06 made self-consistent with it.", "Coordinates of k are in the reciprocal axes of the conventional cell."], "structure": {"cell": {"a": 8.971, "b": 3.563, "c": 13.435}, "sites": [["Ti", "4c", 0.1566, 0.25, 0.0477], ["Sn", "4c", 0.0454, 0.25, 0.6714], ["S", "4c", 0.0139, 0.25, 0.8946], ["S", "4c", 0.1795, 0.25, 0.4915], ["S", "4c", 0.2581, 0.25, 0.2146]], "relaxed_in": "r²SCAN+rVV10", "starting_structure": "a calculated one from the Alexandria database"}, "values": {"band_gap_eV": 0.82, "gap_type": "indirect, but nearly direct", "valence_top_at": "near k = (0.22, 0, 0)", "conduction_bottom_at": "zone-boundary point k = (0.5, 0, 0)", "least_direct_gap_eV": 0.84, "least_direct_gap_at": "near k = (0.22, 0, 0)", "band_gap_with_spin_orbit_eV": 0.82, "least_direct_gap_with_spin_orbit_eV": 0.84}, "ground_state": {"method": "r²SCAN+rVV10", "program": "dft", "energy_above_hull_meV_per_atom": 0, "band_gap_eV": 0.38, "band_gap_with_spin_orbit_eV": 0.38, "magnetic_order": "none"}, "notes_on_the_results": {"notes": ["At their nearest, the two edges' k-points lie 0.20 Å⁻¹ apart."], "on_the_method": {"known_error": "In our tests on 27 semiconductors to which it gave under 1 eV, HSE06 missed the measured gap by 0.2 eV on average."}}, "run_times": {"this_property": ["HSE06 single point with band energies (20 atoms, 32 k-points, bands at 7 k-points): 40 s on 32 vCPUs (AMD EPYC).", "HSE06 single point with band energies (20 atoms, 10 k-points, bands at 2 k-points): 20 s on 16 vCPUs (AMD EPYC).", "HSE06 single point (20 atoms, 32 k-points): 71 s on 32 vCPUs (AMD EPYC).", "HSE06+SOC single point with band energies (20 atoms, 10 k-points, bands at 2 k-points): 2.2 min on 32 vCPUs (AMD EPYC).", "Together these used 2.3 vCPU-hours."]}}